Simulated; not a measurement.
{"formula": "CuCoS4", "space_group": "P2/m", "property": "electric field gradients and quadrupole couplings", "method": {"name": "r²SCAN", "program": "dft", "known_error": "In our tests on 74 crystals, none a known magnet or with a U, 83 quadrupole couplings lay typically 10% from the measured ones, but small ones can be far off, and in four salts with nearly degenerate d orbitals Fe's Mössbauer splittings were mostly 1.6 to 3 times too large."}, "notes": ["The gradients are for atoms at rest. Vzz is the tensor's principal value of largest size. A coupling is the size of eQVzz/h, for the isotope's tabulated quadrupole moment Q (Stone, IAEA, INDC(NDS)-0833, 2021). A site's number counts its element's sites in the structure's order.", "The gradients are those of the magnetic state, whose order, uneven filling of the orbitals or slight distortion can give a site a gradient or an asymmetry that the structure's symmetry forbids. Where it makes a site's atoms differ, the largest is given. An NQR line leaves out the hyperfine field of that order, which would split it.", "The remaining notes are on the crystal's structure and ground state.", "Without a U, r²SCAN can turn an insulating sulfide or selenide with moments into a metal, as r²SCAN did GaV₄S₈ in our tests, though most such metals had no gap in HSE06 either.", "r²SCAN can give a metal moments that are too large, or that the real one lacks, and can choose the wrong order."], "caution": "Some of these results are doubtful; see the notes after them.", "structure": {"cell": {"a": 4.635, "b": 3.55, "c": 5.627, "beta": 90.07}, "sites": [["Cu", "1a", 0, 0, 0], ["Co", "1h", 0.5, 0.5, 0.5], ["S", "2m", 0.1871, 0, 0.6009], ["S", "2n", 0.3312, 0.5, 0.1179]], "relaxed_in": "r²SCAN", "starting_structure": "a calculated one from the Open Quantum Materials Database"}, "values": {"sites": {"Cu": {"Vzz_1e21_V_per_m2": -0.78, "asymmetry": 0.25, "Vzz_axis": "at 63° to its shortest bond (to S)", "isotope": "63Cu", "quadrupole_coupling_size_MHz": 4.13, "highest_NQR_line_MHz": 2.09}, "Co": {"Vzz_1e21_V_per_m2": 1.08, "asymmetry": 0.54, "isotope": "59Co", "quadrupole_coupling_size_MHz": 11.0, "highest_NQR_line_MHz": 2.28}, "S1": {"Vzz_1e21_V_per_m2": 18.2, "asymmetry": 0.01, "isotope": "33S", "quadrupole_coupling_size_MHz": 30.6, "highest_NQR_line_MHz": 15.3}, "S2": {"Vzz_1e21_V_per_m2": 18.1, "asymmetry": 0.14, "isotope": "33S", "quadrupole_coupling_size_MHz": 30.4, "highest_NQR_line_MHz": 15.3}}}, "ground_state": {"method": "r²SCAN", "program": "dft", "energy_above_hull_meV_per_atom": 44, "magnetic_order": "ferromagnetic"}, "notes_on_the_results": {"notes": ["At Cu, a coarser mesh of k-points changes the gradient by 10%.", "By Löwdin's projections, Cu's d orbitals hold 9.65 electrons, and dxy + dx²−y² − (dxz + dyz)/2 − dz² is −0.01, with z along the axis of Vzz. These counts move charge from anions to cations, so they compare only between sites with like neighbours, and to about 0.03 electron. A positive imbalance makes Vzz more positive, but uneven p orbitals, which aren't counted, often outweigh it.", "At Co, S1 and S2, a coarser mesh of k-points may change the gradient by up to a quarter, or by 0.04 × 10²¹ V/m² where it is small.", "The remaining notes are on the crystal's structure and ground state.", "Another structure of this formula, one from the Materials Project in space group P2_1/c, lies 8 meV per atom below the crystal."]}, "run_times": {"this_property": ["r²SCAN single point with electric field gradients, 2 runs (6 atoms, spin-polarised): 87 s (2,016 k-points) and 2.7 min (4,212 k-points) on 16 vCPUs (Intel Xeon).", "r²SCAN single point (6 atoms, 1,152 k-points, spin-polarised): 42 s on 16 vCPUs (Intel Xeon).", "Together these used 78 vCPU-minutes."]}}